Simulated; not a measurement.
{"formula": "Ba2GaAl7", "space_group": "P-4m2", "property": "relaxed structure and formation energy", "method": {"name": "r²SCAN", "program": "dft", "known_error": "On alloys and other crystals with few anions or none in our tests, it missed measured formation enthalpies by 0.05 eV per atom and volumes by 1.5% on average. Its competing phases and elements may have used any of our builds. Put on one zero, their energies agreed within 0.13 meV per atom in nine of ten, but about one magnetic run in fifty ended in another state."}, "notes": ["A learned potential took the relaxation's first steps, and DFT finished it. No distortion of lower symmetry was looked for, except any that an order of spins or orbitals brings, so the crystal may be unstable against one.", "The hull is built from a list of measured and predicted phases of these elements, in the same method. Most of those were relaxed by a learned potential and then loosely by DFT, which in a few left the potential's cell as it was.", "The states at the Fermi level are averaged over about 0.1 eV.", "A label such as Al1 counts that element's sites, in the structure's order.", "The formation energy is relative to bcc Ba, α-Ga and fcc Al.", "Our list of phases has no other structure of this formula, so none was compared."], "structure": {"cell": {"a": 4.574, "c": 11.247}, "sites": [["Ba", "2g", 0, 0.5, 0.2479], ["Ga", "1a", 0, 0, 0], ["Al", "1b", 0.5, 0.5, 0], ["Al", "1c", 0.5, 0.5, 0.5], ["Al", "1d", 0, 0, 0.5], ["Al", "2g", 0, 0.5, 0.6319], ["Al", "2g", 0, 0.5, 0.872]], "relaxed_in": "r²SCAN", "before_relaxation": {"source": "a calculated one from the Alexandria database", "space_group": "P-4m2", "cell": {"a": 4.569, "c": 11.348}, "sites": [["Ba", "2g", 0, 0.5, 0.2486], ["Ga", "1a", 0, 0, 0], ["Al", "1b", 0.5, 0.5, 0], ["Al", "1c", 0.5, 0.5, 0.5], ["Al", "1d", 0, 0, 0.5], ["Al", "2g", 0, 0.5, 0.6316], ["Al", "2g", 0, 0.5, 0.871]]}}, "values": {"formation_energy_eV_per_atom": -0.305, "energy_above_hull_meV_per_atom": 16, "cohesive_energy_eV_per_atom": 3.51, "band_gap_eV": 0.0, "states_at_fermi_level_per_eV_per_atom": 0.22, "unenhanced_sommerfeld_coefficient_mJ_per_K2_per_mol_of_atoms": 0.52, "density_g_per_cm3": 3.76, "volume_Å3_per_atom": 23.53, "magnetic_order": "none", "dimensions_of_bonding": 3, "is_polar": false, "nearest_neighbours_Å": {"Al–Al": 2.7, "Ga–Al": 2.7, "Ba–Al": 3.5}, "neighbours": {"Ba": "14 Al at 3.50 to 3.64 Å and 2 Ga at 3.61 Å", "Ga": "8 Al (4 at 2.70 and 4 at 3.23 Å) and 4 Ba at 3.61 Å [distorted cuboctahedron]", "Al1": "4 Al at 2.70 Å, 4 Ga at 3.23 Å and 4 Ba at 3.61 Å [distorted cuboctahedron]", "Al2 and Al3": "8 Al (4 at 2.73 and 4 at 3.23 Å) and 4 Ba at 3.64 Å [distorted cuboctahedron]", "Al4": "5 Al (1 at 2.70 and 4 at 2.73 Å) and 4 Ba at 3.51 Å", "Al5": "3 Al at 2.70 Å, 2 Ga at 2.70 Å and 4 Ba at 3.50 Å"}, "lowest_mixture_of_other_formulas": [{"formula": "BaAl4", "space_group": "I4/mmm", "share_of_atoms": 0.5, "formation_energy_eV_per_atom": -0.28, "structure_is_from": "the Materials Project"}, {"formula": "BaGaAl3", "space_group": "I4mm", "share_of_atoms": 0.5, "formation_energy_eV_per_atom": -0.362, "structure_is_from": "Alexandria"}], "energy_above_that_mixture_meV_per_atom": 16}, "notes_on_the_results": {"notes": ["The relaxed crystal is itself among the listed phases, one from Alexandria.", "No moments survive from a start with parallel spins.", "It has no gap, as the valence and conduction bands overlap, by at least 0.69 eV."]}, "run_times": {"relaxation_and_ground_state": ["The learned potential PET-MAD, first guess at the structure, which DFT may not use (10 atoms): 13 s on 4 vCPUs (AMD EPYC).", "r²SCAN single point, 4 runs (10 atoms): from 8 s (128 k-points, light settings) to 18 s (128 k-points, spin-polarised, light settings) on 4 vCPUs (AMD EPYC), summing to 57 s.", "r²SCAN relaxation (10 atoms, 192 k-points, 5 steps): 9 s on 16 vCPUs (AMD EPYC).", "r²SCAN single point with band energies, 2 runs (10 atoms, 196 k-points): 8 s (bands at 93 k-points) and 12 s (bands at 327 k-points) on 16 vCPUs (AMD EPYC).", "r²SCAN single point with band energies, 2 runs (10 atoms, 196 k-points): 17 s (bands at 65 k-points) and 18 s (bands at 67 k-points) on 4 vCPUs (AMD EPYC).", "Together these used 15 vCPU-minutes."]}}